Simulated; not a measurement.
{"formula": "C20H30MnN16O4S2", "space_group": "P-1", "property": "magnetic ground state among collinear orders", "method": {"name": "r²SCAN+rVV10", "program": "dft", "known_error": "On insulators without a U in our tests, it told rightly whether a magnet has a net moment or is an antiferromagnet in 124 of 135, missed measured ordered moments by 0.4 μB on average, and gave an order to 9 of 22 that really have none. Its competing phases and elements may have used any of our builds. Put on one zero, their energies agreed within 0.13 meV per atom in nine of ten, but about one magnetic run in fifty ended in another state."}, "notes": ["The moments are spins alone, and a site's is that within a sphere whose radius is about 0.4 of its atom's shortest bond.", "Without a U, the gap in r²SCAN+rVV10 of a compound with moments on an open d shell can be several times too narrow."], "caution": "Some of these results are doubtful; see the notes after them.", "values": {"magnetic_order": "ferromagnetic", "kind_of_order_is_decided_in_this_method": false, "net_moment_μB_per_formula_unit": 5.0, "magnetisation_T": 0.08, "site_moments_μB": {"Mn": 4.17}, "list_of_orders": [{"order": "spins opposed in all of the Mn–Mn pairs at 8.47 Å, none at 8.77 Å and none at 10.55 Å", "energy_meV_per_magnetic_atom": -0.1}, {"order": "spins opposed in all of the Mn–Mn pairs at 8.47 Å, all at 8.77 Å and all at 10.55 Å", "energy_meV_per_magnetic_atom": 0.0}, {"order": "spins opposed in none of the Mn–Mn pairs at 8.47 Å, all at 8.77 Å and none at 10.55 Å", "energy_meV_per_magnetic_atom": 0.0}, {"order": "spins opposed in none of the Mn–Mn pairs at 8.47 Å, none at 8.77 Å and all at 10.55 Å", "energy_meV_per_magnetic_atom": 0.0}, {"order": "parallel spins", "energy_meV_per_magnetic_atom": 0}]}, "structure": {"cell": {"a": 8.474, "b": 8.773, "c": 10.553, "alpha": 82.18, "beta": 84.38, "gamma": 69.79}, "sites": [["Mn", "1a", 0, 0, 0], ["C", "2i", 0.0342, 0.6686, 0.8796], ["C", "2i", 0.1199, 0.2154, 0.7578], ["C", "2i", 0.221, 0.1805, 0.1215], ["C", "2i", 0.2513, 0.8916, 0.3808], ["C", "2i", 0.2419, 0.9656, 0.7374], ["C", "2i", 0.2645, 0.3297, 0.5683], ["C", "2i", 0.291, 0.2875, 0.4313], ["C", "2i", 0.3017, 0.4293, 0.3345], ["C", "2i", 0.3346, 0.3801, 0.199], ["C", "2i", 0.3747, 0.7583, 0.0778], ["O", "2i", 0.0611, 0.7967, 0.5137], ["O", "2i", 0.326, 0.6866, 0.5489], ["N", "2i", 0.0422, 0.4202, 0.1636], ["N", "2i", 0.0709, 0.1819, 0.0933], ["N", "2i", 0.1251, 0.068, 0.8122], ["N", "2i", 0.2052, 0.3219, 0.1636], ["N", "2i", 0.2091, 0.7838, 0.4891], ["N", "2i", 0.2282, 0.2004, 0.6557], ["N", "2i", 0.2367, 0.8104, 0.0416], ["N", "2i", 0.3086, 0.0406, 0.6412], ["H", "2i", 0.0449, 0.3319, 0.7906], ["H", "2i", 0.1358, 0.968, 0.3365], ["H", "2i", 0.1676, 0.6245, 0.8937], ["H", "2i", 0.1577, 0.4416, 0.5801], ["H", "2i", 0.1865, 0.2509, 0.4102], ["H", "2i", 0.1848, 0.5337, 0.3393], ["H", "2i", 0.2763, 0.8343, 0.7528], ["H", "2i", 0.34, 0.8126, 0.3153], ["H", "2i", 0.3394, 0.0823, 0.1117], ["H", "2i", 0.3136, 0.9619, 0.4216], ["H", "2i", 0.3393, 0.4818, 0.1286], ["H", "2i", 0.3756, 0.3479, 0.599], ["H", "2i", 0.4042, 0.4701, 0.3538], ["H", "2i", 0.4069, 0.183, 0.4227], ["H", "2i", 0.4534, 0.2799, 0.1895], ["S", "2i", 0.4379, 0.3128, 0.8687]], "relaxed_in": "r²SCAN+rVV10", "starting_structure": "a measured one from the Crystallography Open Database"}, "ground_state": {"method": "r²SCAN+rVV10", "program": "dft", "energy_above_hull_meV_per_atom": 286}, "notes_on_the_results": {"notes": ["By their coarse meshes of k-points, the list's energies can be several meV off.", "The magnetic order is undecided, since the lowest states are too close to rank with confidence. One of them has opposed spins and no net moment, and the values are for another. The spins lie 8.5 Å or more apart and hardly couple, so they would be paramagnetic at all but the lowest temperatures.", "This is the lowest state found from 18 collinear starts. The list's distances and energies, per Mn, are from rougher runs with fewer k-points, on one structure close to the final one. With the two compared states relaxed and with the full k-points, the best other state (spins opposed in all of the pairs at 8.47 Å, none at 8.77 Å and all at 10.55 Å) lies within 0.1 meV per Mn of it.", "Holding a net 1 μB per Mn in place of 5 costs 1.7 eV with no atom moved, so that wasn't relaxed. Holding a net 3 μB per Mn in place of 5 costs 1.6 eV with no atom moved, so that wasn't relaxed."]}}